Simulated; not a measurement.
{"formula": "TlLa3O6", "space_group": "Cmc2_1", "property": "refractive index and optical absorption", "method": {"name": "r²SCAN by independent particles, moved to HSE06's gap, without excitons, local fields, phonons or spin–orbit coupling", "program": "dft", "known_error": "In our tests on 54 crystals with direct gaps over 1.2 eV, it missed the refractive index measured below the gap by 3% on average, while Abbe numbers were about a quarter too high, and absorption near the edge was often only half the measured."}, "notes": ["If p, d or f levels of Tl form a band edge, spin–orbit coupling mixes them, which can brighten a weak or forbidden transition, though not one that parity forbids, and can shrink the spread between polarisations. r²SCAN misplaces the f levels of La, so the transitions from or to them are unreliable.", "The onsets share the error of HSE06's gap. In our tests on 150 semiconductors to which it gave 1 to 4 eV, HSE06 missed the measured gap by 0.3 eV on average, and was up to about 1 eV too narrow in ionic ones.", "The remaining notes are on the crystal's structure and ground state.", "The gap in r²SCAN is typically 20 to 30% too narrow, by our tests."], "structure": {"cell": {"a": 9.492, "b": 11.925, "c": 5.889}, "sites": [["Tl", "4a", 0, 0.1786, 0], ["La", "4a", 0, 0.3975, 0.4349], ["La", "8b", 0.1982, 0.1077, 0.483], ["O", "4a", 0, 0.0258, 0.1968], ["O", "4a", 0, 0.2198, 0.6543], ["O", "8b", 0.1595, 0.4855, 0.7106], ["O", "8b", 0.1617, 0.2645, 0.2049]], "relaxed_in": "r²SCAN", "starting_structure": "a calculated one from the Open Quantum Materials Database"}, "values": {"refractive_index_at_long_wavelengths": 2.08, "electronic_permittivity": 4.34, "refractive_index_at_589_nm": 2.16, "refractive_index_at_589_nm_by_polarisation": {"along a": 2.07, "along b": 2.16, "along c": 2.23}, "birefringence_at_long_wavelengths": 0.126, "birefringence_at_589_nm": 0.153, "abbe_number": 18, "onset_of_direct_absorption_at_1_per_μm_eV": 3.3, "onset_above_band_gap_eV": 0.14, "onset_of_direct_absorption_at_10_per_μm_eV": 3.61, "direct_absorption_at_589_nm_per_μm": 0, "efficiency_of_an_ideal_solar_cell_0.5_μm_thick_by_direct_absorption_percent": 2.1}, "ground_state": {"method": "r²SCAN", "program": "dft", "energy_above_hull_meV_per_atom": 0, "magnetic_order": "none"}, "notes_on_the_results": {"notes": ["Every transition is moved up by 1.00 eV, which makes the least direct gap 3.27 eV, as in HSE06. The band gap in HSE06 is 3.16 eV, and without phonons nothing is absorbed between the two.", "The transition across r²SCAN's least direct gap, at Γ, is weak: its Kane energy 2|p|²/m is 0.57 eV, as a mean over polarisations (0.00 along a, 0.00 along b and 1.7 along c). The first transition at that point whose mean Kane energy is 1 eV or more lies 0.28 eV higher.", "Some polarisation reaches 1 per μm at 3.27 eV, and at 3.46 eV all of them do, a spread of 0.18 eV. By axis, it is first reached at 3.46 eV along a, 3.33 eV along b and 3.27 eV along c.", "Up to 10 eV, the mean ε₂, smoothed by 0.1 eV, has peaks of 1.8 at 4.0 eV, 2.2 at 4.8 eV and 5.2 at 7.4 eV.", "Sunlight (AM1.5G) offers 1.2 mA/cm² above the band gap of 3.16 eV, of which a film 500 nm thick on a mirror, with no reflection at its front, absorbs 0.8 by direct transitions. With only the radiative loss of a perfect absorber with that gap, a film's efficiency would be 2.1%."]}, "run_times": {"this_property": ["HSE06 single point with band energies (20 atoms, 36 k-points, bands at 6 k-points): 63 s on 16 vCPUs (AMD EPYC).", "r²SCAN single point with independent-particle optics (20 atoms, 54 k-points, 222 bands, k·p interpolation between the k-points): 3.6 min on 4 vCPUs (Intel Xeon).", "r²SCAN single point with independent-particle optics (20 atoms, 54 k-points, 1 k-point for the optics, 103 empty bands): 74 s on 4 vCPUs (Intel Xeon).", "Together these used 36 vCPU-minutes."]}}